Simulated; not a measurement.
{"formula": "Mg2HgSe3", "space_group": "Cc", "property": "Pockels effect", "method": {"name": "r²SCAN perturbation theory for χ⁽²⁾, the Raman tensors and the Born charges, and r²SCAN+rVV10 finite displacements for the vibrations at Γ, in a clamped cell at 0 K and at low optical frequency", "program": "The DFT code, with our own scripts for combining those by Veithen, Gonze and Ghosez's formula", "known_error": "In our tests on ten bulk crystals with gaps over 1.5 eV in r²SCAN, a main entry was typically 16% from the measured one and 0.6 to 1.3 times it, but three or four times off against films of AlN and GaN, and other entries were rougher."}, "notes": ["r is in Voigt's notation, with x along a, y along b and z normal to both. Symmetry gives the entries that aren't listed, and all change sign in the inverted crystal.", "Each largest value is over all polarisations of the light and directions of the field. The field's sense, which isn't given, is the one that makes r positive, and its parts' signs follow that.", "A field E changes the refractive index n by −n³rE/2.", "The electrons' and the ions' parts are given for the six largest entries only.", "The tests that give the known error had no compound of Hg.", "The values leave out spin–orbit coupling.", "The remaining notes are on the crystal's structure and ground state.", "The gap in r²SCAN+rVV10 is typically 20 to 30% too narrow, by our tests."], "values": {"largest_r_pm_per_V": 8.47, "largest_n3r_pm_per_V": 116, "largest_n3r_over_the_permittivity_along_the_field_pm_per_V": 10.8, "of_the_largest_r": {"light_polarised": "at θ = 9° from z and φ = 0° from x", "field": "at θ = 15° from z and φ = 180° from x", "electrons_part_pm_per_V": 3.56, "ions_part_pm_per_V": 4.91, "clamped_permittivity_along_the_field": 10.8, "vibrations_that_give_most": [{"frequency_cm-1": 41, "part_pm_per_V": 3.56, "kinetic_energy": "45% on Se, 41% on Hg and 14% on Mg"}, {"frequency_cm-1": 28, "part_pm_per_V": 1.78, "kinetic_energy": "71% on Hg and 25% on Se"}]}, "r_pm_per_V": {"r33": 8.2, "r21": 4.76, "r62": 3.96, "r23": -3.67, "r11": -3.42, "r51": -3.08, "r42": -2.98, "r13": -2.13, "r31": -1.3, "r53": 0.66}, "electrons_parts_pm_per_V": {"r33": 3.68, "r21": 2.44, "r62": 2.43, "r23": -1.75, "r11": -2.34, "r51": -1.56}, "ions_parts_pm_per_V": {"r33": 4.52, "r21": 2.32, "r62": 1.53, "r23": -1.92, "r11": -1.08, "r51": -1.51}, "refractive_indices_for_light_polarised": {"along b": 2.351, "at θ = 87° from z and φ = 180° from x": 2.359, "at θ = 3° from z and φ = 0° from x": 2.391}}, "structure": {"cell": {"a": 7.337, "b": 12.709, "c": 7.361, "beta": 109.6}, "sites": [["Mg", "4a", 0, 0.0821, 0], ["Mg", "4a", 0.0043, 0.2491, 0.5003], ["Hg", "4a", 0.0036, 0.4137, -0.0001], ["Se", "4a", 0.3707, 0.0876, 0.116], ["Se", "4a", 0.3745, 0.2571, 0.6309], ["Se", "4a", 0.3896, 0.4161, 0.1309]], "relaxed_in": "r²SCAN+rVV10", "starting_structure": "a calculated one from the Alexandria database"}, "ground_state": {"method": "r²SCAN+rVV10", "program": "dft", "energy_above_hull_meV_per_atom": 33, "magnetic_order": "none"}, "notes_on_the_results": {"notes": ["The electrons' response keeps r²SCAN's own gap, which is about 1.8 eV on its k-mesh, though a mesh can miss the band edges. The cell is clamped, as above its acoustic resonances, so the part that a piezoelectric strain adds is left out.", "The product n³r is largest for about the same light and field as r.", "The ratio of n³r to the clamped permittivity along the field is largest for about the same light and field as r."]}, "run_times": {"this_property": ["r²SCAN DFPT Raman tensors and χ⁽²⁾ with their ground state (12 atoms, 3×3×3 k-mesh, 6×6×6 k-mesh for the density and further k-points of its own for the field's response): 15 min on 16 vCPUs (AMD EPYC).", "r²SCAN+rVV10 finite-difference Γ-point phonons with their ground state (12 atoms, 60 k-points): 3.4 min on 16 vCPUs (AMD EPYC).", "r²SCAN DFPT permittivity and Born charges with their ground state (12 atoms, 60 k-points, further k-points of its own for the field's response): 81 s on 16 vCPUs (AMD EPYC).", "Together these used 5.3 vCPU-hours."]}}